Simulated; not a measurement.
{"material": "amorphous Ge₃₄Si₃₁Se₃₅", "family": "infrared chalcogenide glasses", "design": {"base": "Se", "second": "Ge", "second_percent": 34, "third": "Si", "third_percent": 31, "fourth": null, "fourth_percent": 0}, "nominal_atomic_percent": {"Ge": 34.0, "Se": 35.0, "Si": 31.0}, "method": "One cell of this glass, which learned potentials quenched from the melt and DFT then relaxed. One cell's values scatter about the glass's. The melts were cooled under a load, which was chosen to bring six trial glasses near their measured densities. So fast a quench leaves more disorder than a real glass has, and the composition may really crystallise or unmix. VASP then calculated the cells in r²SCAN+rVV10 at one k-point, without spin. A cell counts as relaxed if no force is over 0.15 eV/Å. A learned potential proposes how the ions follow a strain or a field, and directions in which it slides are pinned. That can leave one cell's modulus a fifth too high. The moduli are Voigt's averages, an upper bound. Neighbours are counted within 0.4 Å of the sum of their covalent radii but not across four-membered rings, and their means are over the atoms. The mean bond length averages each kind of bond's median. The formation energy is from the elements' crystals and molecules, whose runs had their own cutoff and k-meshes, with no correction. The electrons' responses are plain r²SCAN's. The spectrum is of independent electrons on a finer mesh, with the empty bands raised by HSE06's shift. Tauc's line is fitted where α is 100,000 to 400,000 per cm. The index is at 1550 nm, from that spectrum alone. The index leaves out the defects' absorption, below the Tauc gap or under 0.25 eV in r²SCAN. A nearly gapless cell's index can be a fifth from the others'.", "check_against_measurements": {"summary": "Against measurements on chalcogenide films and glasses, this method's mean error, and its root-mean-square error in a change, were: density 3% low and 4% (32 cases, and 1 with no value); Young's modulus 14% low and 20% (32 cases); index 7% high and 11% (18 cases); dielectric constant κ 4% high and 24% (8 cases, and 2 with no value); Tauc gap 22% low and 29% (27 cases). Over amorphous materials of all sorts, they were 1% high and 2% for 50 bond lengths, and 1% high and 13% for 53 coordination numbers. Between like materials the Tauc gap did no better than predicting no change. There were too few cases to judge dielectric constant κ. No formation energy or thermal conductivity was compared.", "properties": {"density": {"bar": "met", "least_change_taken_as_resolved": "10%"}, "Young's modulus": {"bar": "missed, with an error in a change of 20%, against a bar of 13% and 44% for predicting no change", "least_change_taken_as_resolved": "22%"}, "refractive index": {"bar": "missed, with an error in a change of 11%, against a bar of 3.5% and 22% for predicting no change", "least_change_taken_as_resolved": "13%"}, "mean bond length": {"bar": "missed, with an error in a change of 2.7% among films, against a bar of 2% and 22% for predicting no change", "least_change_taken_as_resolved": "4%"}, "mean coordination number": {"bar": "missed, with an error in a change of 13% (15% among films), against a bar of 10% and 69% for predicting no change", "least_change_taken_as_resolved": "17%"}}, "failed": {"Tauc gap, between like materials": "an error in a change of 29%, against a bar of 9% and 24% for predicting no change"}}, "atoms_in_the_cell": {"Ge": 34, "Se": 35, "Si": 31}, "density_g_per_cm3": 4.198, "youngs_modulus_gpa": 60.639, "mean_coordination": 3.32, "mean_bond_length_angstrom": 2.408, "formation_energy_ev_per_atom": -0.065, "bulk_modulus_gpa": 41.084, "shear_modulus_gpa": 24.178, "failures": [], "structure_from_the_learned_potential": {"cubic_cell_side_angstrom": 13.462, "positions_angstrom": {"Ge": [[11.89, 5.323, 0.522], [4.868, 9.28, 6.937], [1.687, 7.616, 13.239], [12.966, 12.651, 11.216], [9.047, 2.879, 1.798], [5.969, 6.947, 9.427], [9.209, 1.282, 5.439], [2.232, 10.63, 9.311], [5.287, 6.797, 11.779], [10.858, 3.047, 0.058], [3.564, 9.172, 0.409], [5.631, 2.778, 13.311], [6.546, 5.056, 12.956], [5.703, 10.615, 11.129], [8.045, 5.567, 9.171], [13.34, 8.395, 11.743], [12.629, 10.533, 12.624], [8.545, 5.199, 11.545], [6.913, 6.13, 1.706], [9.507, 2.028, 9.77], [4.087, 5.914, 8.233], [10.305, 8.963, 9.909], [10.596, 1.822, 3.441], [8.701, 4.983, 3.043], [0.417, 12.199, 8.986], [4.415, 6.902, 5.964], [5.426, 1.149, 11.446], [11.975, 10.591, 8.466], [2.178, 8.734, 4.14], [5.843, 8.897, 12.952], [12.127, 10.08, 1.561], [9.912, 5.736, 5.225], [0.009, 8.485, 2.904], [8.4, 9.885, 8.457]], "Se": [[12.532, 3.287, 3.467], [10.355, 6.426, 1.943], [1.173, 3.034, 10.472], [3.263, 0.351, 10.879], [3.532, 13.167, 6.936], [1.977, 6.995, 5.646], [9.45, 7.412, 12.106], [11.469, 1.123, 8.614], [6.523, 10.339, 5.383], [0.002, 0.802, 5.814], [5.621, 1.677, 3.374], [5.264, 2.938, 6.189], [1.982, 0.561, 2.69], [11.964, 8.203, 4.823], [11.487, 11.535, 6.151], [13.207, 8.559, 7.844], [6.595, 13.328, 7.789], [2.404, 11.168, 13.176], [10.28, 6.543, 8.582], [4.576, 6.365, 2.396], [7.808, 6.939, 5.976], [1.838, 10.857, 5.138], [5.801, 3.032, 9.903], [10.137, 10.678, 12.336], [5.505, 11.717, 1.854], [3.439, 3.238, 0.626], [10.154, 3.671, 6.638], [2.501, 3.619, 4.237], [2.892, 5.953, 11.828], [8.18, 12.791, 4.223], [8.006, 8.715, 2.285], [0.577, 6.346, 1.63], [0.677, 4.144, 7.191], [12.781, 11.943, 2.92], [0.352, 0.71, 12.848]], "Si": [[3.111, 10.898, 7.055], [11.643, 5.321, 10.095], [7.211, 1.889, 6.838], [8.457, 9.104, 6.161], [10.325, 9.834, 4.832], [0.887, 2.008, 4.085], [7.26, 12.833, 0.781], [10.219, 13.31, 7.138], [3.509, 2.266, 2.668], [9.871, 10.184, 2.544], [6.933, 1.633, 1.479], [11.179, 13.397, 2.144], [2.008, 2.648, 8.363], [8.791, 13.343, 10.552], [6.914, 12.682, 11.824], [4.277, 3.49, 8.231], [3.49, 11.527, 11.146], [11.67, 6.702, 11.965], [1.476, 0.471, 7.562], [0.418, 4.891, 9.338], [9.111, 12.34, 2.18], [8.422, 3.393, 8.123], [2.169, 6.474, 9.631], [6.134, 9.848, 3.046], [1.098, 8.569, 9.671], [10.364, 3.675, 11.264], [4.135, 8.607, 2.688], [6.15, 9.347, 9.025], [8.571, 12.304, 8.459], [11.634, 0.785, 0.04], [10.66, 12.861, 11.796]]}}, "structure_relaxed_by_dft": {"cubic_cell_side_angstrom": 13.416, "positions_angstrom": {"Ge": [[11.784, 5.403, 0.587], [4.863, 9.173, 6.853], [1.729, 7.556, 13.23], [12.978, 12.603, 11.232], [9.049, 2.892, 1.811], [5.933, 6.934, 9.392], [9.212, 1.359, 5.455], [2.252, 10.541, 9.246], [5.259, 6.732, 11.748], [10.861, 3.096, 0.081], [3.599, 9.134, 0.432], [5.644, 2.724, 13.222], [6.481, 4.996, 12.972], [5.719, 10.54, 11.072], [7.974, 5.544, 9.17], [13.325, 8.354, 11.748], [12.599, 10.501, 12.606], [8.454, 5.126, 11.533], [6.712, 6.328, 1.642], [9.442, 2.052, 9.74], [4.063, 5.889, 8.152], [10.258, 8.888, 9.875], [10.602, 1.851, 3.462], [8.374, 4.947, 2.994], [0.434, 12.138, 8.968], [4.397, 6.794, 5.824], [5.404, 1.113, 11.37], [11.866, 10.607, 8.478], [2.157, 8.68, 4.129], [5.867, 8.822, 12.906], [12.138, 10.121, 1.577], [9.809, 5.652, 5.021], [13.4, 8.457, 2.887], [8.423, 9.866, 8.384]], "Se": [[12.532, 3.318, 3.481], [10.203, 6.404, 2.002], [1.103, 2.991, 10.439], [3.251, 0.316, 10.793], [3.532, 13.087, 6.875], [1.925, 6.926, 5.637], [9.352, 7.383, 12.08], [11.438, 1.111, 8.626], [6.505, 10.336, 5.331], [13.414, 0.846, 5.81], [5.676, 1.596, 3.32], [5.219, 2.922, 6.153], [2.057, 0.529, 2.748], [11.881, 8.091, 4.796], [11.53, 11.552, 6.129], [13.093, 8.553, 7.816], [6.577, 13.272, 7.818], [2.436, 11.134, 13.12], [10.204, 6.527, 8.557], [4.293, 6.252, 2.352], [7.8, 6.955, 5.935], [1.738, 10.785, 5.148], [5.688, 3.093, 9.912], [10.103, 10.688, 12.329], [5.492, 11.674, 1.856], [3.447, 3.159, 0.6], [10.156, 3.659, 6.636], [2.525, 3.646, 4.204], [2.855, 5.892, 11.768], [8.158, 12.788, 4.219], [8.123, 8.746, 2.249], [0.549, 6.254, 1.674], [0.567, 4.082, 7.156], [12.823, 11.975, 2.941], [0.438, 0.684, 12.882]], "Si": [[3.121, 10.802, 6.982], [11.58, 5.336, 10.087], [7.17, 1.879, 6.825], [8.458, 9.118, 6.081], [10.369, 9.838, 4.823], [0.936, 2.013, 4.085], [7.284, 12.751, 0.764], [10.198, 13.288, 7.103], [3.563, 2.251, 2.671], [9.908, 10.227, 2.56], [6.987, 1.601, 1.434], [11.198, 13.398, 2.167], [1.957, 2.622, 8.329], [8.784, 13.32, 10.532], [6.915, 12.617, 11.767], [4.221, 3.461, 8.181], [3.504, 11.454, 11.072], [11.605, 6.72, 11.958], [1.487, 0.438, 7.529], [0.372, 4.857, 9.295], [9.132, 12.35, 2.199], [8.388, 3.414, 8.069], [2.123, 6.428, 9.554], [6.174, 9.783, 2.996], [1.056, 8.522, 9.621], [10.321, 3.681, 11.242], [4.133, 8.511, 2.7], [6.149, 9.333, 8.944], [8.578, 12.271, 8.436], [11.662, 0.844, 0.074], [10.66, 12.87, 11.784]]}}, "run_times": ["melt and quench on a learned NEP in LAMMPS, and an anneal on PET-MAD-S 1.6, 6 runs (100 atoms): 1,178 to 2,562 s each on 4 vCPUs (AMD EPYC, Intel Xeon).", "r²SCAN+rVV10 relaxation in VASP, 6 runs (100 atoms): 224 to 656 s each on 16 vCPUs (AMD EPYC, Intel Xeon).", "r²SCAN response to a field in VASP, with no result, 2 runs: 69 to 166 s each on 16 vCPUs (AMD EPYC, Intel Xeon).", "r²SCAN+rVV10 elastic constants in VASP, 6 runs (100 atoms): 635 to 930 s each on 16 vCPUs (AMD EPYC, Intel Xeon).", "HSE06 levels in VASP, 4 runs (100 atoms): 132 to 212 s each on 16 vCPUs (AMD EPYC).", "r²SCAN optical spectrum in VASP, 4 runs (100 atoms): 372 to 522 s each on 16 vCPUs (AMD EPYC, Intel Xeon).", "r²SCAN response to a field in VASP, 2 runs (100 atoms): 1,747 to 2,109 s each on 16 vCPUs (AMD EPYC).", "r²SCAN+rVV10 force constants in VASP, 2 runs (100 atoms): 493 to 652 s each on 16 vCPUs (AMD EPYC)."]}